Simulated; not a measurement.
{"formula": "Tl2MnAcCl8", "space_group": "P-1", "property": "band gap", "method": {"name": "HSE06, without phonons or spin–orbit coupling, but for the values that name the coupling", "program": "dft", "known_error": "In our tests on 44 magnetic insulators of 3d metals, HSE06 missed the measured gap, mostly an edge of absorption, by 0.7 eV on average, and was usually too wide."}, "notes": ["Whether the gap is direct is judged in the zone of the magnetic cell, which is twice as large as the crystal's primitive cell and folds its bands.", "That is with the moments along c, and is only an estimate, since a magnet's band edges may be other states in the two methods.", "The remaining notes are on the crystal's structure and ground state.", "r²SCAN+U+rVV10 can choose the wrong magnetic order, or give one to a crystal that really has none."], "caution": "The crystal's structure or ground state is in some doubt; see the notes after the results.", "values": {"band_gap_eV": 1.76, "gap_type": "indirect", "least_direct_gap_eV": 1.81, "band_gap_with_spin_orbit_eV": 1.76, "sizes_of_the_largest_moments_within_atomic_spheres_μB": {"Mn": 3.69}}, "structure": {"cell": {"a": 6.164, "b": 7.001, "c": 8.15, "alpha": 77.48, "beta": 79.91, "gamma": 77.46}, "sites": [["Tl", "2i", 0.4056, 0.4318, 0.8121], ["Mn", "1a", 0, 0, 0], ["Ac", "1b", 0, 0, 0.5], ["Cl", "2i", -0.0404, 0.2636, 0.7544], ["Cl", "2i", 0.094, 0.2456, 0.1697], ["Cl", "2i", 0.3562, 0.9097, 0.8909], ["Cl", "2i", 0.4495, 0.7653, 0.4967]], "relaxed_in": "r²SCAN+U+rVV10 (U = 1.7 eV on Mn)", "starting_structure": "a calculated one from the Alexandria database"}, "ground_state": {"method": "r²SCAN+U+rVV10", "program": "dft", "energy_above_hull_meV_per_atom": 121, "band_gap_eV": 0.98, "band_gap_with_spin_orbit_eV": 0.98, "magnetic_order": "antiferromagnetic", "kind_of_order_is_decided_in_this_method": false}, "notes_on_the_results": {"notes": ["Spin–orbit coupling doesn't change the gap in r²SCAN+U+rVV10 on this structure, and so is taken not to change HSE06's.", "The remaining notes are on the crystal's structure and ground state.", "The crystal's relaxation moved far from the starting structure.", "The magnetic order is undecided, since the lowest states are too close to rank with confidence.", "The gap depends on the order: in r²SCAN+U+rVV10 and on the same k-points, another state, with a net moment of 4.0 μB per formula unit, has a gap that is 0.10 eV narrower."]}, "run_times": {"this_property": ["HSE06 single point with band energies (24 atoms, 6 k-points, bands at 4 k-points, spin-polarised): 48 s on 32 vCPUs (Intel Xeon)."]}}